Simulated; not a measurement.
{"formula": "AgMg2GaS4", "space_group": "I-42m", "property": "infrared spectrum", "method": {"name": "r²SCAN, from the harmonic vibrations at Γ and the Born charges", "program": "dft", "known_error": "In our tests of r²SCAN on 200 measured infrared and Raman lines of 41 crystals, half of the frequencies were within 1.6% and nine in ten within 7%, soft ones worst, but no intensity was compared with a measurement."}, "notes": ["By symmetry, the optical modes are 2A1 + 2B1, seen in Raman spectra alone; 4B2 + 6E, seen in both Raman and infrared spectra; and A2, seen in neither.", "The lines are at their harmonic, transverse frequencies. Stability away from Γ wasn't calculated. Only some are described one by one, mostly the strongest. Intensities are areas, averaged over directions and for a mole of the formula as it's written. A relative one has the largest as 100. Brackets give the direction of the field that is absorbed. Only the main shares of the kinetic energy are given. A line with no motion named may still stretch bonds.", "The remaining notes are on the crystal's structure and ground state.", "r²SCAN puts Cu's and Ag's filled d levels too high, so such a compound's gap is typically 0.6 to 1.1 eV too narrow, and can close."], "structure": {"cell": {"a": 5.737, "c": 10.746}, "sites": [["Ag", "2a", 0, 0, 0], ["Mg", "4d", 0, 0.5, 0.25], ["Ga", "2b", 0, 0, 0.5], ["S", "8i", 0.2286, 0.2286, 0.3763]], "relaxed_in": "r²SCAN", "starting_structure": "a calculated one from the Alexandria database"}, "values": {"infrared_active_lines": 10, "strongest_line_cm-1": 343, "its_intensity_km_per_mol": 1144, "total_intensity_km_per_mol": 2609, "highest_polar_longitudinal_frequency_cm-1": 410, "lines": [{"frequency_cm-1": 61, "symmetry": "B2 (∥ c)", "relative_intensity": 0, "raman_active": true, "kinetic_energy": "Ag 63%, Ga 22%"}, {"frequency_cm-1": 193, "symmetry": "E (⊥ c)", "relative_intensity": 9, "raman_active": true, "kinetic_energy": "S 68%, Mg 19%"}, {"frequency_cm-1": 205, "symmetry": "B2 (∥ c)", "relative_intensity": 10, "raman_active": true, "kinetic_energy": "S 59%, Ga 31%"}, {"frequency_cm-1": 307, "symmetry": "B2 (∥ c)", "relative_intensity": 22, "raman_active": true, "kinetic_energy": "Mg 66%, S 21%"}, {"frequency_cm-1": 310, "symmetry": "E (⊥ c)", "relative_intensity": 25, "raman_active": true, "kinetic_energy": "Mg 52%, S 28%, Ga 19%"}, {"frequency_cm-1": 343, "symmetry": "E (⊥ c)", "relative_intensity": 100, "raman_active": true, "kinetic_energy": "S 54%, Mg 37%"}, {"frequency_cm-1": 353, "symmetry": "B2 (∥ c)", "relative_intensity": 45, "raman_active": true, "kinetic_energy": "S 73%", "motion": "stretches Ga–S"}, {"frequency_cm-1": 356, "symmetry": "E (⊥ c)", "relative_intensity": 17, "raman_active": true, "kinetic_energy": "S 60%, Mg 37%"}], "all_absorbing_lines_cm-1": [61, 63, 143, 193, 205, 307, 310, 343, 353, 356], "their_relative_intensities": [0, 0, 0, 9, 10, 22, 25, 100, 45, 17]}, "ground_state": {"method": "r²SCAN", "program": "dft", "energy_above_hull_meV_per_atom": 12, "magnetic_order": "none"}, "notes_on_the_results": {"notes": ["The Born charges, as means over directions and each element's atoms, are 0.96 for Ag, 1.98 for Mg, 2.61 for Ga and −1.88 for S."]}, "run_times": {"this_property": ["r²SCAN DFPT Γ-point phonons, permittivity and Born charges with their ground state (8 atoms, 5×5×5 k-mesh, 6×6×6 k-mesh for the field's response in a reduced basis): 2.3 min on 16 vCPUs (AMD EPYC)."]}}